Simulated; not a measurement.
{"material": "amorphous Zn₇₄Ga₂₆ oxide", "nominal_atomic_percent": {"Ga": 12.21, "O": 53.05, "Zn": 34.74}, "how_its_cells_were_made": "The learned potential PET-MAD-S 1.6 cooled 6 melts of about 98 atoms (starting temperature 2700 to 3100 K) at 60 to 69 K/ps, with its pressure corrected to DFT's, to 45% of their starting temperature, and then to 300 K in a few ps. VASP, in r²SCAN+rVV10 without spin, then relaxed each glass's atoms and volume at 0 K. Springs kept the hot anions from pairing. So fast a quench leaves more disorder than a real glass has, and the composition may really crystallise or unmix.", "cell": "Number 2 of 6. One cell's values scatter about the glass's.", "atoms_in_the_cell": {"Ga": 12, "O": 52, "Zn": 34}, "structure": {"method": "A learned potential's quench, last relaxed in r²SCAN+rVV10 by our DFT code.", "cubic_cell_side_angstrom": 10.616, "positions_angstrom": {"Ga": [[10.48, 9.48, 5.71], [2.96, 8.72, 6.15], [1.04, 3.69, 10.15], [2.33, 9.75, 0.64], [6.05, 2.4, 8.69], [3.29, 2.9, 4.55], [3.53, 7.82, 9.32], [8.21, 5.79, 1.27], [7.7, 0.43, 6.66], [1.58, 5.0, 2.66], [5.14, 9.19, 1.51], [6.68, 5.52, 8.99]], "O": [[2.55, 1.0, 0.43], [2.71, 7.39, 4.83], [7.83, 6.16, 3.03], [5.55, 4.12, 8.45], [1.22, 8.71, 6.73], [6.78, 9.83, 7.77], [3.13, 9.38, 2.29], [10.32, 2.39, 9.9], [3.36, 1.66, 3.19], [9.04, 10.22, 10.01], [10.35, 2.67, 6.88], [1.25, 3.57, 1.44], [9.95, 2.87, 3.97], [4.96, 7.36, 2.08], [9.11, 1.21, 1.91], [5.73, 10.1, 2.99], [2.24, 2.31, 5.95], [4.55, 3.85, 1.14], [8.57, 3.98, 1.22], [4.64, 1.16, 8.41], [6.5, 9.76, 0.33], [0.53, 9.79, 1.21], [5.46, 5.54, 4.87], [2.37, 3.23, 8.97], [6.93, 2.19, 10.34], [9.91, 7.95, 4.99], [3.58, 10.27, 5.45], [8.38, 4.67, 8.68], [7.9, 4.47, 5.55], [9.74, 7.78, 8.72], [6.83, 6.85, 7.76], [9.45, 10.41, 6.96], [6.6, 2.66, 3.11], [7.43, 2.01, 7.52], [4.2, 6.21, 9.67], [4.94, 2.4, 5.31], [2.77, 5.26, 6.98], [0.62, 0.05, 4.43], [4.04, 8.39, 7.61], [9.66, 6.94, 1.06], [6.66, 8.01, 5.13], [1.21, 0.17, 8.83], [0.56, 5.34, 9.64], [2.29, 6.33, 1.63], [0.19, 5.75, 3.6], [4.09, 9.26, 10.41], [6.7, 5.75, 0.2], [8.74, 9.08, 2.63], [7.55, 0.5, 4.87], [2.81, 4.52, 3.94], [10.56, 5.35, 6.47], [1.84, 8.21, 10.01]], "Zn": [[8.62, 3.55, 7.08], [0.66, 8.92, 8.6], [2.77, 1.33, 9.17], [10.47, 1.22, 8.04], [3.25, 2.5, 1.41], [8.61, 3.29, 10.02], [8.36, 9.01, 8.56], [4.65, 5.76, 0.89], [3.1, 7.54, 2.91], [1.35, 3.96, 7.01], [8.28, 1.84, 3.65], [0.82, 6.74, 5.45], [3.92, 1.2, 6.55], [5.41, 1.17, 3.72], [6.11, 6.84, 3.55], [3.68, 4.7, 8.56], [10.04, 2.96, 2.0], [7.76, 0.54, 0.63], [0.86, 6.73, 0.3], [10.17, 10.38, 2.81], [9.64, 4.68, 4.73], [7.3, 9.38, 3.89], [2.63, 10.56, 3.75], [7.14, 6.2, 5.94], [5.85, 8.31, 6.87], [9.92, 5.95, 8.24], [0.08, 0.61, 10.61], [5.53, 10.19, 9.33], [3.67, 5.68, 5.42], [9.29, 8.79, 0.68], [6.27, 3.79, 4.68], [6.4, 3.34, 1.31], [0.46, 1.89, 5.21], [9.45, 7.3, 3.23]]}}, "density": {"method": "The volume that VASP's r²SCAN+rVV10 gave after the learned potential's quench.", "known_error": "It was 4% from the measured density (root mean square) in 45 oxide glasses and dense films.", "g_per_cm3": 5.4}, "thermal_conductivity": {"method": "Calculated by the harmonic theory of Allen and Feldman, in r²SCAN+rVV10 without spin, by our plane-wave PAW DFT code. That relaxed the cell's atoms again at its volume, to 0.003 eV/Å, and found its force constants by perturbation theory, at 500 eV and Γ. They were interpolated to 4×4×4 wavevectors, with the long-ranged forces of the Born charges. A mode's diffusivity sums its couplings to the others by the heat flux, and we gave that sum's delta function a Gaussian's standard deviation of 0.96 meV, which is four spacings of the lower half of the modes. The modes have Bose–Einstein statistics, and the structure is frozen at every temperature. Anharmonicity, the long free paths of sound waves, any electrons' heat and a film's interfaces are left out.", "known_error": "It usually reads low, and it failed its check on films. For about 55 bulk oxide glasses at room temperature, it gave a median 0.8 of the measured value, and 0.65 to 1.1 for eight in ten. About a quarter of those were measured as diffusivities, which we multiplied by our own heat capacities. For 19 oxide and nitride films the median was 0.8 too, but that range was 0.5 to 1.6, and it predicted the changes between one laboratory's films no better than assuming none. In–Zn and In–Ga–Zn oxides read 0.45 to 0.75, and no oxide of Hf or Zr could be checked. Other temperatures are nearly unchecked, and the cold values can be much lower still, as Si₃N₄'s was at 100 K.", "at_300_k_w_per_m_k": 0.783, "along_x_y_and_z_at_300_k_w_per_m_k": [0.737, 0.814, 0.799], "by_temperature_w_per_m_k": {"100 K": 0.486, "150 K": 0.612, "200 K": 0.692, "250 K": 0.746, "300 K": 0.783, "400 K": 0.828, "500 K": 0.853, "600 K": 0.867}}, "dielectric_response": {"method": "Perturbation theory in r²SCAN+rVV10 by our DFT code, on a shifted 2×2×2 mesh, with the ions' part from the harmonic modes at Γ. One soft mode can dominate that part in a cell.", "known_error": "These weren't themselves checked against measurements. In 356 oxide cells both constants were a median 2% above those of a method in VASP, whose static constant erred by about 25% against measured oxides. That one was 1.6 to 1.8 times too high for five of nine films with much La or Zr, and only 0.4 to 0.6 of the four highest measured constants, those of Nb₂O₅, SrTa₂O₆, LaLuO₃ and a bismuth borate.", "electronic_dielectric_constant": 3.99, "static_dielectric_constant": 12.5, "mean_born_charges_e": {"Ga": 2.82, "O": -2.02, "Zn": 2.09}}, "run_times": ["r²SCAN+rVV10 relaxation, perturbation theory with a field and Allen–Feldman sums in our DFT code (98 atoms): 649 s on 16 vCPUs (AMD EPYC)."]}